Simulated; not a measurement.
{"formula": "PrAcS3", "space_group": "Pnma", "property": "refractive index and optical absorption", "method": {"name": "r²SCAN+rVV10 by independent particles, moved to HSE06's gap, without excitons, local fields, phonons or spin–orbit coupling", "program": "our DFT code", "known_error": "We have no test with 4f electrons held in the core, and in our tests on 54 other crystals with direct gaps over 1.2 eV, it missed the refractive index measured below the gap by 3% on average."}, "notes": ["The 4f electrons of Pr are held in the core, so every transition from or to them is missing, and the real crystal can absorb light below these onsets.", "The onsets share the error of HSE06's gap. In our tests on six semiconductors with 4f electrons in the core, HSE06's gap was narrower than the measured one, mostly an edge of absorption, by 0.35 eV on average and by up to 0.6.", "The remaining notes are on the crystal's structure and ground state.", "Pr is calculated as trivalent, with its 4f electrons held in the core, so their moment and levels are left out. Its PAW file is pslibrary's, regenerated with an added f projector that was set by agreement with VASP.", "The gap in r²SCAN+rVV10 is typically 20 to 30% too narrow, by our tests.", "The ground state's values with spin–orbit coupling are our DFT code's without it, plus the changes that VASP finds in r²SCAN, since our DFT code can't add it with our PAW files that hold 4f electrons in the core."], "caution": "Some of these results are doubtful; see the notes after them.", "structure": {"cell": {"a": 7.669, "b": 4.227, "c": 16}, "sites": [["Pr", "4c", 0.2321, 0.25, 0.0448], ["Ac", "4c", 0.3555, 0.25, 0.7997], ["S", "4c", 0.1278, 0.25, 0.4392], ["S", "4c", 0.3514, 0.25, 0.2165], ["S", "4c", 0.4884, 0.25, 0.6063]], "relaxed_in": "r²SCAN+rVV10", "starting_structure": "a calculated one from the Alexandria database"}, "values": {"refractive_index_at_long_wavelengths": 2.52, "electronic_permittivity": 6.35, "refractive_index_at_589_nm": 2.69, "refractive_index_at_589_nm_by_polarisation": {"along a": 2.67, "along b": 2.69, "along c": 2.71}, "birefringence_at_long_wavelengths": 0.03, "birefringence_at_589_nm": 0.045, "abbe_number": null, "onset_of_direct_absorption_at_1_per_μm_eV": 2.66, "onset_above_band_gap_eV": 0.79, "onset_of_direct_absorption_at_10_per_μm_eV": 3.28, "direct_absorption_at_589_nm_per_μm": 0.0098, "efficiency_of_an_ideal_solar_cell_0.5_μm_thick_by_direct_absorption_percent": 8.7}, "ground_state": {"method": "r²SCAN+rVV10", "program": "our DFT code", "energy_above_hull_meV_per_atom": 0, "magnetic_order_without_4f_moments": "none"}, "notes_on_the_results": {"notes": ["Every transition is moved up by 0.48 eV, which makes the least direct gap 1.87 eV, as in HSE06. That is also its band gap.", "The transition across r²SCAN+rVV10's least direct gap, at Γ, is forbidden or nearly so: its Kane energy 2|p|²/m is under 0.01 eV. The first transition at that point whose mean Kane energy is 1 eV or more lies 1.44 eV higher.", "Direct absorption that is under 1 per μm, but can still matter in a thick piece, begins at the least direct gap of 1.87 eV.", "Some polarisation reaches 1 per μm at 2.55 eV, and at 2.79 eV all of them do, a spread of 0.24 eV. By axis, it is first reached at 2.73 eV along a, 2.79 eV along b and 2.55 eV along c.", "Up to 9 eV, the mean ε₂, smoothed by 0.1 eV, has a peak of 11 at 6.1 eV.", "Light of 589 nm lies above the direct gap, so the index there is the real part of a complex one, which we haven't tested and which can change fast with the wavelength. The mean index rises by 0.1604 from 656 to 486 nm, for an Abbe number of 10.5, which doesn't count, since the crystal absorbs at or near those wavelengths.", "Sunlight (AM1.5G) offers 17.7 mA/cm² above the band gap of 1.87 eV, of which a film 500 nm thick on a mirror, with no reflection at its front, absorbs 6.1. With only the radiative loss of a perfect absorber with that gap, a film's efficiency would be 8.7%.", "Spin–orbit coupling, which is left out, narrows the least direct gap by an estimated 0.06 eV, and may move the onsets by as much."]}, "run_times": {"this_property": ["Our DFT code, HSE06 single point with band energies (20 atoms, 18 k-points, bands at 6 k-points): 7.3 min on 32 vCPUs (AMD EPYC).", "Our DFT code, r²SCAN+rVV10 single point with independent-particle optics (20 atoms, 36 k-points, 162 empty bands, k·p interpolation between the k-points): 4.1 min on 16 vCPUs (AMD EPYC).", "Our DFT code, r²SCAN+rVV10 single point with independent-particle optics (20 atoms, 36 k-points, 1 k-point for the optics, 99 empty bands): 44 s on 4 vCPUs (AMD EPYC).", "Together these used 5.1 vCPU-hours."]}}